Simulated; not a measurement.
{"property": "hyperfine couplings of a paramagnetic defect, as ESR and ENDOR would see them", "host": "3C-SiC", "formula": "SiC", "defect": "a vacancy of C next to a vacancy of Si", "symbol": "v_C–v_Si", "charge": 1, "spin_S": "3/2", "method": "Every coupling is calculated by DFT, and not measured, in the plane-wave PAW program VASP 6.6.1 (a patched build), with the tensors as in Szász, Hornos, Marsman and Gali (Phys. Rev. B 88, 075202). Each is under its method's name: the screened hybrid HSE06; DD-PBE0, an unscreened hybrid with a share of 1/ε∞ = 0.153 of exact exchange (with ε∞ from r²SCAN in our DFT code); the meta-GGA r²SCAN; or the GGA PBEsol. With less exact exchange a trapped carrier tends to spread further. The cell has 216 sites, on r²SCAN's lattice from our DFT code, with the Γ point alone, a cutoff of 400 eV and the PAW files C and Si_GW. The starting structure and the spin came from an earlier search over sites, shapes and spins, in r²SCAN and HSE06 in our DFT code. HSE06 relaxed it at that spin, aiming at forces under 0.05 eV/Å. Each method was then made self-consistent at that one structure and spin, from HSE06's orbitals. The contact term includes VASP's perturbative term for the core's polarisation at C, which VASP finds with a GGA's potential in every method. It leaves out the frozen core's polarisation at Si. The calculation is scalar-relativistic, with no spin–orbit coupling, and so has no g shift and no orbital term. It has no vibrations either. Nuclear spins, moments and abundances are from EasySpin's table, after Stone (IAEA INDC(NDS)-0658 and 0650).", "lab_check": "For nuclei other than transition-metal guests' own, the method passed its check against 73 measured couplings of 45 centres: HSE06's median error in a coupling's size was 7%, with 65 within 30%. DD-PBE0's was 7%, r²SCAN's 10% and PBEsol's 19%. HSE06's median error in 16 measured quadrupole couplings' sizes was 8%, and 58 of 71 centres had the point group of their source's model. Signs weren't checked, and many of the measured values were read from abstracts or from others' tables. Another 8 measured centres have no finished calculation.", "known_error": "In tests in HSE06 on a few centres, the largest coupling of the atom with the most spin changed by up to 7% in a cell twice as large (5 centres, in SiC, AlN, Si₃N₄ and HfO₂), by up to 3% with a higher cutoff and finer grids (9 centres), and by under 1% when relaxed further (10). In the first two of those tests, weaker couplings changed by up to 11% and 6%. All of those were at the Γ point. For five more centres in smaller cells of InGaZnO₄, In₂O₃ and ZnO, three of them at a mean-value point, the higher cutoff and finer grids changed none by over 4%. In narrower gaps the spin reaches further, and the errors are larger: for Se⁺ in Si, in PBEsol, 512 sites on a mesh changed the nearest Si's coupling by about 20%, and a weaker one by over a factor of two. Each PAW file was tested on a few small radicals or free ions, against all-electron X2C in PySCF in the same functional, with the coupling's operator by our own code. Each isotope below has VASP's error in a for the worst test with s-like spin, and for the worst with pure p or d spin, whose a comes from polarisation alone, where there was such a test. Those errors are percentages of the all-electron HSE06 value, and a positive one lies on the side away from zero. With p or d spin, much of r²SCAN's and PBEsol's difference from HSE06 in a is this error in the core's treatment, so b and the atoms' spins compare the functionals more fairly. The field gradients weren't tested in that way. Quadrupole couplings of B, Zn, Ga, Ge and In may be somewhat off. Searching 61 defects again, with three times the random moves, found a lower state at 7 of their 183 stable charges (4%).", "definitions": "Couplings are for H = S·A·I, with the state's whole spin S, and include the sign of the isotope's magnetic moment. The isotropic part a is the contact term. The axial part b is half of the dipolar principal value of largest size, so an axial tensor has a + 2b along its axis and a − b across it. At g = 2, 28.0 MHz splits a line by 1 mT. Vzz is the electric field gradient's principal value of largest size, and η is |Vxx − Vyy|/|Vzz|. In the methods other than HSE06, b and Vzz are from the principal values whose axes lie nearest to HSE06's. An atom's spin is the net spin, in electrons, of all the space that is nearer to it than to any other atom, so a vacancy's is shared among its neighbours. The parts by angular momentum are those within its PAW sphere, which misses much of a diffuse orbital and can take in some of a neighbour's. Places are in Å from the defect's middle. They and the axes are in the Cartesian frame of the primitive cell below. A small v is a vacancy.", "notes": ["The search's lowest state has opposed spins, whose couplings one determinant can't give, so the state with those spins parallel is given by our choice.", "Another state, with Sz = 1/2, was relaxed too, and in HSE06 lies 0.22 eV below this one, so this isn't HSE06's ground state. That one has opposed spins, and so is a mixture of spin states, whose own energies usually lie further apart.", "No mesh was run in this host to show the one k-point's error. In most centres in 4H-SiC a mesh moves some shell's coupling by over a tenth in PBEsol, so some here are probably as rough."], "structure_in_HSE06": {"in_words": "A 4-fold site of C is empty. A 4-fold site of Si is empty. The two empty sites are 1.89 Å apart.", "atoms_as_element_x_y_z_spin": ["Si -1.67 1.67 0.54 0.01", "Si 0.54 1.67 -1.67 0.01", "Si -1.67 -0.54 -1.67 0.01", "C 1.77 0.66 1.77 0.77", "C 1.77 -1.77 -0.66 0.77", "C -0.66 -1.77 1.77 0.77"]}, "spin_on_all_atoms_by_element": {"HSE06": {"C": 2.8, "Si": 0.2}, "DD-PBE0": {"C": 2.78, "Si": 0.22}, "r²SCAN": {"C": 2.83, "Si": 0.17}, "PBEsol": {"C": 2.71, "Si": 0.29}}, "isotopes": {"¹³C": {"I": "1/2", "γ/2π_MHz/T": 10.708, "natural_abundance_percent": 1.07, "tests_on_radicals": {"with s-like spin": {"all_electron_a_in_HSE06_MHz": 288, "VASP's_error_percent": {"HSE06": 1, "r²SCAN": 9, "PBEsol": 5}}, "with pure p spin": {"all_electron_a_in_HSE06_MHz": 83.2, "VASP's_error_percent": {"HSE06": 5, "r²SCAN": 40, "PBEsol": 19}}, "VASP's_error_in_b_in_HSE06_percent": 3}}, "²⁹Si": {"I": "1/2", "γ/2π_MHz/T": -8.465, "natural_abundance_percent": 4.6832, "tests_on_radicals": {"with s-like spin": {"all_electron_a_in_HSE06_MHz": -416, "VASP's_error_percent": {"HSE06": 1, "r²SCAN": -5, "PBEsol": 2}}, "with pure p spin": {"all_electron_a_in_HSE06_MHz": -145, "VASP's_error_percent": {"HSE06": 3, "r²SCAN": -15, "PBEsol": 8}}, "VASP's_error_in_b_in_HSE06_percent": -1}}}, "about_the_shells": "No symmetry was imposed on the runs. The approximate point group has those of the crystal's operations that keep the nearby atoms within 0.07 Å (0.2 Å in a flexible network, if its bonds match), and the main spins and their couplings within 15%, in HSE06 or on a mesh if one was run. Spins and tensors are averaged over it, since the supercell and its k-point often have less symmetry than the defect. Where they split like nuclei by more than that, the group found is too low. A shell is the nuclei of one element that lie about as far from the defect's middle and whose principal values match within about 5% of the largest, by symmetry or by chance. Its values are their mean, and its place, neighbours and axis are those of one of them. Only the defect's own atoms, those with the most spin and the most strongly coupled are given, and none that lies nearly as close to the defect's image in the next cell. The values are for one frozen structure, whose spin can be gathered on fewer atoms than ESR finds. A real centre that hops or tunnels between like distortions shows their average, and one on another of the host's sites may differ.", "approximate_point_group": "C3v", "shells": [{"nucleus": "¹³C", "count": 3, "role": "the one with the most spin in HSE06", "place_Å": "-0.66 -1.77 1.77", "neighbours": "3 Si at 1.84 to 1.85 Å", "spin_on_each_atom": {"HSE06": 0.771, "DD-PBE0": 0.752, "r²SCAN": 0.763, "PBEsol": 0.691}, "spin_in_its_sphere_in_HSE06": {"s": 0.028, "p": 0.363}, "isotropic_a_MHz": {"DD-PBE0": 33.3, "r²SCAN": 53.3}, "core's_part_of_a_in_HSE06_MHz": -24.3, "axial_b_MHz": {"HSE06": 21.4, "DD-PBE0": 21.1, "r²SCAN": 21.7, "PBEsol": 19.1}, "principal_values_in_HSE06_MHz": [78.5, 14.5, 14.2], "axis_of_b_in_HSE06": "0.59 0.57 -0.57"}, {"nucleus": "²⁹Si", "count": 6, "place_Å": "2.74 -0.54 -1.63", "from_the_nearest_atom_with_the_most_spin_Å": 1.84, "neighbours": "4 C at 1.84 to 1.89 Å", "spin_on_each_atom": {"HSE06": 0.011, "DD-PBE0": 0.013, "r²SCAN": 0.008, "PBEsol": 0.016}, "spin_in_its_sphere_in_HSE06": {"s": -0.004, "p": -0.008, "d": 0.012}, "isotropic_a_MHz": {"DD-PBE0": 9.96}, "axial_b_MHz": {"HSE06": 0.21, "DD-PBE0": 0.19, "r²SCAN": 0.18, "PBEsol": 0.13}, "principal_values_in_HSE06_MHz": [11.3, 10.8, 10.5], "axis_of_b_in_HSE06": "0.73 -0.50 -0.46"}, {"nucleus": "²⁹Si", "count": 3, "place_Å": "2.74 -2.74 0.57", "from_the_nearest_atom_with_the_most_spin_Å": 1.85, "neighbours": "4 C at 1.85 to 1.89 Å", "spin_on_each_atom": {"HSE06": 0.009, "DD-PBE0": 0.011, "r²SCAN": 0.006, "PBEsol": 0.014}, "spin_in_its_sphere_in_HSE06": {"s": -0.004, "p": -0.009, "d": 0.011}, "isotropic_a_MHz": {"DD-PBE0": 10.1, "r²SCAN": 11.1}, "axial_b_MHz": {"HSE06": 0.1, "DD-PBE0": 0.08, "r²SCAN": 0.07, "PBEsol": -0.09}, "principal_values_in_HSE06_MHz": [11.2], "axis_of_b_in_HSE06": "0.61 -0.61 -0.50"}, {"nucleus": "¹³C", "count": 3, "place_Å": "3.83 -3.83 -0.54", "from_the_nearest_atom_with_the_most_spin_Å": 2.92, "neighbours": "4 Si at 1.88 to 1.89 Å", "spin_on_each_atom": {"HSE06": 0.041, "DD-PBE0": 0.043, "r²SCAN": 0.043, "PBEsol": 0.048}, "spin_in_its_sphere_in_HSE06": {"s": 0.003, "p": 0.023}, "isotropic_a_MHz": {"DD-PBE0": 5.68, "r²SCAN": 6.8}, "core's_part_of_a_in_HSE06_MHz": -1.45, "axial_b_MHz": {"HSE06": 1.54, "DD-PBE0": 1.59, "r²SCAN": 1.65, "PBEsol": 1.73}, "principal_values_in_HSE06_MHz": [9.03, 4.45, 4.4], "axis_of_b_in_HSE06": "0.68 -0.68 -0.29"}, {"nucleus": "¹³C", "count": 6, "place_Å": "3.82 -1.63 -2.73", "from_the_nearest_atom_with_the_most_spin_Å": 2.92, "neighbours": "4 Si at 1.88 to 1.89 Å", "spin_on_each_atom": {"HSE06": 0.042, "DD-PBE0": 0.043, "r²SCAN": 0.044, "PBEsol": 0.049}, "spin_in_its_sphere_in_HSE06": {"s": 0.003, "p": 0.023}, "isotropic_a_MHz": {"DD-PBE0": 5.58, "r²SCAN": 6.75}, "core's_part_of_a_in_HSE06_MHz": -1.5, "axial_b_MHz": {"HSE06": 1.56, "DD-PBE0": 1.62, "r²SCAN": 1.68, "PBEsol": 1.75}, "principal_values_in_HSE06_MHz": [9.03, 4.36, 4.31], "axis_of_b_in_HSE06": "-0.67 0.27 0.69"}, {"nucleus": "²⁹Si", "count": 3, "place_Å": "4.91 -4.91 0.55", "from_the_nearest_atom_with_the_most_spin_Å": 4.61, "neighbours": "4 C at 1.88 to 1.89 Å", "spin_on_each_atom": {"HSE06": 0.007, "DD-PBE0": 0.007, "r²SCAN": 0.007, "PBEsol": 0.008}, "spin_in_its_sphere_in_HSE06": {"s": 0.001, "p": 0.003, "d": 0.001}, "isotropic_a_MHz": {"DD-PBE0": -2.32, "r²SCAN": -2.58}, "axial_b_MHz": {"HSE06": -0.43, "DD-PBE0": -0.45, "r²SCAN": -0.47, "PBEsol": -0.49}, "principal_values_in_HSE06_MHz": [-3.13, -1.86, -1.8], "axis_of_b_in_HSE06": "0.54 -0.54 0.64"}, {"nucleus": "²⁹Si", "count": 6, "place_Å": "0.54 3.82 4.91", "from_the_nearest_atom_with_the_most_spin_Å": 4.61, "neighbours": "4 C at 1.88 to 1.89 Å", "spin_on_each_atom": {"HSE06": 0.007, "DD-PBE0": 0.007, "r²SCAN": 0.007, "PBEsol": 0.008}, "spin_in_its_sphere_in_HSE06": {"s": 0.001, "p": 0.003, "d": 0.001}, "isotropic_a_MHz": {"DD-PBE0": -2.14, "r²SCAN": -2.41}, "axial_b_MHz": {"HSE06": -0.44, "DD-PBE0": -0.46, "r²SCAN": -0.48, "PBEsol": -0.49}, "principal_values_in_HSE06_MHz": [-2.98, -1.68, -1.62], "axis_of_b_in_HSE06": "0.62 -0.56 -0.55"}, {"nucleus": "²⁹Si", "count": 3, "place_Å": "-1.67 1.67 0.54", "from_the_nearest_atom_with_the_most_spin_Å": 3.78, "neighbours": "3 C at 1.86 to 1.87 Å", "spin_on_each_atom": {"HSE06": 0.01, "DD-PBE0": 0.011, "r²SCAN": 0.012, "PBEsol": 0.018}, "spin_in_its_sphere_in_HSE06": {"p": 0.002}, "isotropic_a_MHz": {"DD-PBE0": -1.43, "r²SCAN": -2.31}, "axial_b_MHz": {"HSE06": -0.33, "DD-PBE0": -0.37, "r²SCAN": -0.4, "PBEsol": -0.56}, "principal_values_in_HSE06_MHz": [-1.91, -1.03, -0.83], "axis_of_b_in_HSE06": "-0.63 0.63 0.46"}], "zero_field_splitting": {"about": "It's for H = D(Sz² − S(S+1)/3) + E(Sx² − Sy²), and has only the electrons' magnetic dipole interaction, in one spin-polarised determinant. That leaves out spin–orbit coupling, which matters beside heavier atoms, or where two spins share one atom or a diatomic. It isn't corrected for spin contamination, which can change it by tens of per cent. A D or an E under about 150 MHz can be wholly the supercell's, and where E is near D/3, D's sign means little. Unless symmetry makes it zero, a small E beside a large D is rough, and is given only as a bound. It missed its check against 8 measured centres in diamond, SiC and h-BN: HSE06's median error in D's size was 42%, with 6 too large, and PBEsol's was 23%.", "D_MHz": {"HSE06": 1456, "DD-PBE0": 1383, "r²SCAN": 1520, "PBEsol": 1214}, "size_of_E_MHz": {"HSE06": 0, "DD-PBE0": 0, "r²SCAN": 0, "PBEsol": 0}, "axis_in_HSE06": "0.58 -0.58 0.58"}, "agreement_between_methods": {"about": "Each is against HSE06. The overlap is 1 − Σ|s − s′|/Σ(|s| + |s′|) over all atoms, and is 1 where their spins are the same. The counts and the mean are over the shells above that have a principal value of 5 MHz or more in HSE06, and the mean is of the changes' sizes, in the principal value whose axis lies nearest to that of HSE06's largest.", "DD-PBE0": {"overlap_of_the_atoms'_spins": 0.98, "shells_with_the_same_sign_of_a": "5 of 5", "same_strongest_shell": true, "mean_change_in_the_largest_principal_value_percent": 5}, "r²SCAN": {"overlap_of_the_atoms'_spins": 0.98, "shells_with_the_same_sign_of_a": "5 of 5", "same_strongest_shell": true, "mean_change_in_the_largest_principal_value_percent": 10}, "PBEsol": {"overlap_of_the_atoms'_spins": 0.92, "shells_with_the_same_sign_of_a": "5 of 5", "same_strongest_shell": true, "mean_change_in_the_largest_principal_value_percent": 15}}, "host_crystal": {"space_group": "F-43m", "primitive_cell_Å": ["2.1783 -2.1783 0.0000", "-2.1783 0.0000 -2.1783", "2.1783 2.1783 0.0000"], "supercell_matrix": [[-3, 0, 3], [-3, 0, -3], [-3, -6, -3]], "nearest_image_Å": 13.1}, "run_times": ["a rough start in PBEsol or PBEsol+U, an HSE06 relaxation, and the couplings in HSE06 and then in the three other methods, in VASP (214 atoms): 5,572 s on 16 vCPUs (AMD EPYC).", "a rough start in PBEsol or PBEsol+U and an HSE06 relaxation of the other state, in VASP (214 atoms): 1,384 s on 16 vCPUs (AMD EPYC)."]}